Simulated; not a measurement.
{"what": "Modifying a surface, as before an etch: added Br, on bare Rh(100)", "coverage": "12 Br atoms in the cell, which is 10.5 per nm², or 3/4 for each (1×1) cell of the unreconstructed face", "series": "The coverage changes, through 1, 4, 8, 12 and 16 in the cell.", "method": "Plane-wave PAW DFT in our DFT code, with a smooth cutoff centred on 570 eV, a Γ-centred 3×3 mesh, a dipole correction, and Gaussian smearing of 0.2 eV, extrapolated to zero. Slabs and gases were relaxed in r²SCAN+rVV10. RPBE and rev-vdW-DF2 are single points on the r²SCAN+rVV10 structures and lattice, and of those only rev-vdW-DF2 has dispersion. The cell keeps the untreated lattice, so a modified layer can be strained. Energies have no zero-point, thermal or spin–orbit terms, and none is a barrier. Each slab's energy had a search for lower electronic states, spin-polarised ones included. Each gas is the lowest of a few shapes, in each functional's own lowest spin, which needn't be the measured ground state.", "starting_surface": "Rh₈₀, over 114.8 Å². The slab was cut from the bulk crystal, with 5 atomic layers. The lowest 2 are held at the bulk's places.", "search": "Basin hopping with short anneals, on the learned potentials PET-MAD-XS and PET-MAD-S (1.6), which have no spin, tried 21,816 structures, with the added atoms on the surface, in its bonds and beneath it. From the lowest, 200 more were tried on another learned potential. The lowest structures on like materials, at a lower coverage (repeated at other sites) and with other added elements were also tried here, first on a learned potential. The structure shown was missed by this coverage's own search, and made from the lowest with another element in the added one's place. The surface's own atoms could move, but none was added or lost. A structure didn't count if a molecule had come off, if two like added atoms had bonded, if one lay among the held atoms, or if it stood over 6 Å above the starting top. DFT calculated 21 of them and relaxed 14, with PET-MAD-S choosing the optimiser's steps. DFT ranked them without spin, apart from the few that had a search for lower states, and then tried 13 of the others again with spin. The lowest in this cell needn't be the real surface's form, nor one that it can reach.", "known_errors": "This kind's check against measurements passed for structures, and missed for energies and levels. In r²SCAN+rVV10, 25 bond lengths of adatoms on metals, Si and Ge were off by a mean 1.3% (0.03 Å), and the commonest site was right in all 30 layers, though for I on Ni(100) the lowest structure was a rebuilt one, and not the measured overlayer. It overbound H, O, Cl and I on metals by a mean 12% of the bond to the free atom (0.41 eV in 14 cases, against a mark of 8%), and by 28% in the four with a halogen. On those 14, rev-vdW-DF2 erred by 12% and RPBE by 5%. They take the lowest calculated coverage, which can be below the measured one. In r²SCAN+rVV10, eight changes of a work function, ionisation energy or electron affinity were off by a mean 38% (0.51 eV, against a mark of 25%), and 11 of 12 measured signs were right. The largest error was 87% (2.6 eV), for O on diamond, where the search found a rebuilt layer that the real surface needn't have. Against nine measured enthalpies of reactions among main-group gases, the bare electronic energies were off by a mean 2% (0.16 eV) in r²SCAN+rVV10, 8% in RPBE, 5% in rev-vdW-DF2 and 2% in HSE06. Against four of tungsten's fluorides, which also lack spin–orbit coupling, r²SCAN+rVV10 overbound by a mean 7% (0.9 eV). Removal energies haven't been checked against measurements, and aren't etch rates. They can jump by several eV between coverages, with how well the hole heals. Of about 1,600 whose remaining atoms another calculation also reached, a fifth were over 10% lower with the rest in its lowest known form. RPBE's removal energies can be far below the others'. In one test each on Si, TiN and HfO₂, relaxing the slabs in RPBE at its own volume raised them by 1, 5 and 19% (up to 0.65 eV), which closed under a fifth of that difference. A second search, twice as hard and from another seed, ended over 0.05 eV a cell above or below the first in 3 of 78 plain overlayers, and in 33 of 76 rebuilt layers. Those 33 differed by a median 3% of the mean reaction energy (0.04 eV), and four by over 10%. On the same structures and one k-point, VASP differed from our DFT code by a mean 0.7% in both 173 reaction energies (0.01 eV) and 100 removal energies (0.03 eV). Lower structures can still have been missed. A rebuilt layer's shift of levels depends on the structure that its search ended in, which all the methods share. In 76 such layers a second search moved it by a mean 22% (0.24 eV) in r²SCAN+rVV10, and by up to 2 eV, with a change of sign. It moved 78 plain overlayers' shifts by a mean 4%, and seven of those by 0.05 to 0.5 eV.", "doubts": ["Some of these results are doubtful; see the notes after them."], "lowest_structure_in_r²SCAN+rVV10": "Back bonds broken in the cell: 8. Added atoms that lie beneath a neighbour: 1. Atoms other than H, N, O, S and halogens that lie over 1.2 Å from the starting places that they best match: 1 Rh (up to 4.3 Å; 1 lifted by over 1.5 Å, and at most 3.9).", "reaction_energies_eV (negative is downhill)": [{"reaction": "1/2 Br₂(g) → Br(surface)", "mean_from_the_starting_surface": {"r²SCAN+rVV10": -1.81, "RPBE": -1.02, "rev-vdW-DF2": -1.55}, "methods_on_its_sign": "they agree", "mean_from_8_to_12_in_the_cell": {"r²SCAN+rVV10": -0.61, "RPBE": -0.17, "rev-vdW-DF2": -0.51}}, {"reaction": "Br(g) → Br(surface)", "mean_from_the_starting_surface": {"r²SCAN+rVV10": -2.98, "RPBE": -2.14, "rev-vdW-DF2": -2.8}, "methods_on_its_sign": "they agree"}, {"reaction": "HBr(g) → Br(surface) + 1/2 H₂(g)", "mean_from_the_starting_surface": {"r²SCAN+rVV10": -1.29, "RPBE": -0.55, "rev-vdW-DF2": -1.11}, "methods_on_its_sign": "they agree"}], "taking_off_an_atom": {"about": "The energy to take one atom of the surface into the gas, alone or with ligands from within 5 Å. PET-MAD-S ranked up to 12 unlike atoms that have enough within that reach, mostly with only their own and the nearest others, and DFT relaxed what the easiest of those left behind. That had no further search, so each value is an upper bound on its reaction's energy in this cell. A lone atom was taken from a modified site. Bonds and moves are net changes, since a like atom can drop into the hole. Only these products were tried.", "from_the_starting_surface": [{"leaves_as": "Rh(g)", "its_unpaired_electrons_in_r²SCAN+rVV10": 3, "energy_eV": {"r²SCAN+rVV10": 6.48, "RPBE": 5.55, "rev-vdW-DF2": 6.83}, "methods_on_the_sign": "they agree", "bonds_cut": {"Rh–Rh": 8}, "atoms_tried": 1, "largest_move_of_the_rest_Å": 0.04, "doubts": ["Some of these results are doubtful; see the notes after them."], "notes_on_the_results": {"doubts": ["In r²SCAN+rVV10 the program warned of: unconfirmed nonmagnetic state."]}}]}, "the_modified_layer": {"about": "All in r²SCAN+rVV10, as means over each group. For the surface's own atoms, two numbers are the values before and after the modification. Bonds are judged by distance. A back bond joins two of the starting surface's atoms, other than H and terminal groups, and counts as broken once it's 25% longer or another atom has gone into it. ICOHP (more negative for a stronger covalent bond, and not a bond energy) and the bond order ICOBI come from our DFT code's own, still provisional projection, and compare only between bonds of the same elements. Bader's charges are left out where their basins are in doubt. Löwdin's depend on the projection, and show only trends.", "added_atoms": [{"atoms": "6 Br, bonded to 4 Rh", "height_over_those_Å": 1.75, "Bader_charge_e": -0.21, "Löwdin_charge_e": -0.02, "Br–Rh": {"length_Å": 2.585, "range_Å": [2.56, 2.63], "ICOHP_eV": -1.53, "ICOBI": 0.23}}, {"atoms": "4 Br, bonded to 1 Rh", "height_over_those_Å": 0.18, "Bader_charge_e": -0.4, "Löwdin_charge_e": -0.37, "Br–Rh": {"length_Å": 2.466, "ICOHP_eV": -2.53, "ICOBI": 0.49}}, {"atoms": "1 Br, bonded to 4 Rh, with at least one of those over 0.6 Å above it", "height_over_those_Å": 0.57, "Bader_charge_e": -0.1, "Löwdin_charge_e": 0.17, "Br–Rh": {"length_Å": 2.466, "range_Å": [2.33, 2.61], "ICOHP_eV": -2.05, "ICOBI": 0.31}}, {"atoms": "1 Br, bonded to 3 Rh", "height_over_those_Å": 1.67, "Bader_charge_e": -0.22, "Löwdin_charge_e": -0.06, "Br–Rh": {"length_Å": 2.529, "range_Å": [2.51, 2.57], "ICOHP_eV": -1.88, "ICOBI": 0.29}}], "lowest_and_highest_added_atom_over_the_starting_top_Å": [1.53, 4.12], "mean_distance_to_the_nearest_like_added_atom_Å": {"Br": 3.5}, "the_surface's_atoms": [{"atoms": "15 Rh, bonded to 2 Br of the added atoms", "rise_Å": 0.03, "Bader_charge_e": [-0.04, 0.13], "change_of_Löwdin_charge_e": 0.11, "back_bonds_an_atom": {"before": 8.0, "kept": 7.7, "broken": 0.3}, "kept_back_bonds": {"to": "Rh", "length_Å": [2.649, 2.665], "ICOHP_eV": [-1.33, -1.21], "ICOBI": [0.267, 0.238]}}, {"atoms": "1 lifted Rh, bonded to 5 Br of the added atoms", "rise_Å": 3.85, "Bader_charge_e": [-0.04, 0.7], "change_of_Löwdin_charge_e": 0.53, "back_bonds_an_atom": {"before": 8.0, "kept": 0.0, "broken": 8.0}}], "broken_back_bonds_in_the_cell": 8, "the_cell's_net_and_summed_absolute_moments_μB": {"after": [6.39, 7.1], "note": "6.2 of that last sum lies on the held atoms at the slab's back, and not in the modified layer."}}, "levels_eV": {"work_function_before_and_after": {"r²SCAN+rVV10": [5.2, 6.31], "RPBE": [4.92, 5.96], "rev-vdW-DF2": [5.38, 6.22]}, "its_change": {"r²SCAN+rVV10": 1.11, "RPBE": 1.04, "rev-vdW-DF2": 0.84}}, "other_structures": {"others_that_r²SCAN+rVV10_relaxed_to_within_0.01_to_0.2_eV_a_cell": 0, "some_with_other_sites_or_bonds (which needn't be the next lowest)": [{"r²SCAN+rVV10_energy_above_this_one_eV_a_cell": 0.51, "added_atoms": "3 Br bonded to 1 Rh; 3 Br bonded to 3 Rh, with at least one of those over 0.6 Å above it; 3 Br bonded to 4 Rh; 2 Br bonded to 2 Rh; 1 Br bonded to 3 Rh. Broken bonds of the surface's own: 8."}, {"r²SCAN+rVV10_energy_above_this_one_eV_a_cell": 0.54, "added_atoms": "5 Br bonded to 2 Rh; 3 Br bonded to 1 Rh; 1 Br bonded to 2 Rh, with at least one of those over 0.6 Å above it; 1 Br bonded to 3 Rh, with at least one of those over 0.6 Å above it; 1 Br bonded to 4 Rh; 1 Br bonded to 4 Rh, with at least one of those over 0.6 Å above it. Broken bonds of the surface's own: 8."}, {"r²SCAN+rVV10_energy_above_this_one_eV_a_cell": 0.56, "added_atoms": "4 Br bonded to 4 Rh; 3 Br bonded to 1 Rh; 2 Br bonded to 2 Rh; 2 Br bonded to 3 Rh, with at least one of those over 0.6 Å above it; 1 Br bonded to 2 Rh, with at least one of those over 0.6 Å above it. Broken bonds of the surface's own: 8."}]}, "structure": {"about": "Relaxed in r²SCAN+rVV10, in Cartesian Å, and without its 32 deepest atoms.", "cell": [[10.714, 0.0, 0.0], [0.0, 10.714, 0.0], [0.0, 0.0, 27.0]], "added": ["Br 2.47 10.71 13.63", "Br 10.71 2.47 13.63", "Br 8.27 0.00 13.45", "Br 0.00 8.26 13.45", "Br 5.36 5.36 11.32", "Br 5.33 0.00 11.30", "Br 0.00 5.33 11.30", "Br 8.05 2.68 11.29", "Br 2.68 8.05 11.29", "Br 8.06 8.06 11.28", "Br 2.62 2.62 11.20", "Br 0.20 0.20 11.04"], "others": ["Rh 0.01 0.01 13.36", "Rh 6.70 9.39 9.56", "Rh 9.39 6.70 9.56", "Rh 6.70 6.70 9.55", "Rh 1.34 6.69 9.55", "Rh 6.69 1.34 9.55", "Rh 6.69 4.02 9.55", "Rh 4.02 6.69 9.55", "Rh 9.40 9.40 9.54", "Rh 9.38 4.01 9.54", "Rh 4.01 9.38 9.54", "Rh 4.00 4.00 9.53", "Rh 1.34 3.98 9.53", "Rh 3.98 1.34 9.53", "Rh 9.38 1.35 9.51", "Rh 1.35 9.38 9.51", "Rh 8.04 8.04 7.74", "Rh 5.35 0.00 7.74", "Rh 0.00 5.35 7.74", "Rh 2.67 2.67 7.73", "Rh 5.36 5.36 7.73", "Rh 0.00 0.00 7.72", "Rh 8.03 2.69 7.72", "Rh 2.69 8.03 7.72", "Rh 0.02 2.65 7.67", "Rh 2.65 0.02 7.67", "Rh 5.36 8.04 7.65", "Rh 8.04 5.36 7.65", "Rh 5.35 2.68 7.64", "Rh 2.68 5.35 7.64", "Rh 8.04 0.00 7.64", "Rh 0.00 8.04 7.64", "Rh 1.34 1.34 5.79", "Rh 6.70 6.70 5.79", "Rh 9.38 1.34 5.79", "Rh 1.34 9.38 5.79", "Rh 6.69 1.34 5.78", "Rh 1.34 6.69 5.78", "Rh 4.02 1.34 5.78", "Rh 1.34 4.02 5.78", "Rh 4.02 9.37 5.78", "Rh 9.37 4.02 5.78", "Rh 6.70 9.37 5.78", "Rh 9.37 6.70 5.78", "Rh 4.02 6.69 5.78", "Rh 6.69 4.02 5.78", "Rh 9.37 9.37 5.78", "Rh 4.02 4.02 5.77"]}, "notes_on_the_results": {"doubts": ["It's magnetic in r²SCAN+rVV10 (7.1 μB over all atoms) but hardly or not at all in RPBE, so that may be r²SCAN's known excess of magnetism.", "Of the starting surface: In r²SCAN+rVV10 the program warned of: unconfirmed nonmagnetic state."]}, "run_times": ["r²SCAN+rVV10 relaxation of the starting surface in our DFT code, with other functionals' single points (80 atoms): 3,024 s on 16 vCPUs (AMD EPYC).", "r²SCAN+rVV10 relaxations of a gas in our DFT code, with other functionals' single points, 7 runs (1 to 5 atoms): 29 to 3,096 s each on 8 vCPUs (AMD EPYC, AMD EPYC 9755).", "relaxations with the treatment undone, on the learned potential PET-MAD-S (1.6): 38 s on 32 vCPUs (AMD EPYC).", "r²SCAN+rVV10 relaxations of the surfaces that products leave behind, in our DFT code, with other functionals' single points, 2 runs (79 to 87 atoms): 1,570 to 7,857 s each on 32 vCPUs (AMD EPYC, Intel Xeon 6975P-C).", "basin hopping on the learned potentials PET-MAD-XS and PET-MAD-S (1.6), 2 runs (92 atoms): 2,749 to 2,997 s each on 16 vCPUs (AMD EPYC).", "random changes to structures, with no calculation: 6 s on 4 vCPUs (AMD EPYC).", "relaxations with a learned potential, and not DFT, 5 runs (92 atoms): 2 to 17 s each on one shared H100.", "r²SCAN+rVV10 relaxations of a coverage's candidates in our DFT code, with other functionals' single points, 3 runs (92 atoms): 2,063 to 22,432 s each on 32 vCPUs (AMD EPYC, Intel Xeon).", "a look for atoms to remove, on the learned potential PET-MAD-S (1.6): 155 s on 32 vCPUs (AMD EPYC 9755)."]}